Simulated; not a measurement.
{"material": "amorphous SiO₂/largely crystalline HfO₂ with an oxide layer of 50% Li and 50% Ti", "family": "dipole layers between amorphous silica and largely crystalline hafnia", "design": {"dopant": "Li", "codopant": "Ti", "share": 50}, "added_cations_1e14_per_cm2": {"Li": 3.63, "Ti": 3.63}, "method": "Learned potentials made this structure. NEP89 quenched the two films, and PET-MAD relaxed them, and then, with every mass set to 25 u, melted the middle of the stack at 5000 K, held it at 3200 K for 4.5 ps, cooled it to 1400 K in 9 ps and then to 100 K, and relaxed it. r²SCAN at 500 eV (PAW, Γ point, dipole correction) then relaxed it for up to 12 steps, towards 0.12 eV/Å. Atoms tagged 0 stayed where the potentials put them, and those tagged 2 moved as one body. The undoped stacks' and crystalline oxides' values were calculated beforehand in the DFT code, with the same PAW files. A threshold shift is the vacuum step of a blank, which is the same stack with a layer of HfO₂, less this stack's.", "check_against_measurements": "This method missed its check: for six elements, differences between mean shifts were 0.32 V off, where 0.25 was allowed and predicting no change gives 0.44. That supports a large change's direction, and not its size. The other quantities are unchecked. No measured shift was compared for Li. Measured with Ti alone, in other stacks: about +0.25 V for 1 nm of its oxide (Maeng et al., Applied Physics Letters 96, 082905, 2010).", "limits": "There is no silicon channel, gate metal or fixed charge, and the layer was put at the interface by hand. The potentials have no explicit long-range electrostatics. PET-MAD's energies favour large dipoles more than r²SCAN's do, so it probably exaggerates differences between layers. The slab's free faces can set its gap. The melt's height is fixed by an assumed volume for each oxide, which the added thickness mostly repeats.", "note": "This is one small glass. Its step scatters from glass to glass by 0.6 to 1.2 V, depending on the layer, so only the mean of many is a prediction. A state's shares are as the DFT code divides it among the atoms, and another division would give other shares.", "zero_of_the_shifts": "The blank only adds HfO₂ to HfO₂, which should shift nothing, yet its vacuum step lies 0.26 ± 0.05 V from that of the stack with no layer, for an unknown cause. So the zero of these shifts is unsure by about that much, and those from the blank were mostly more negative than the measured ones.", "threshold_shift_of_all_cells_V": {"mean": -0.652, "standard_error": 0.075, "cells": 128, "mean_from_the_stack_with_no_layer": -0.387}, "r2SCAN": {"vacuum_step_hafnia_less_silica_eV": -0.923, "slab_gap_eV": 2.92, "highest_filled_state_shares": {"Si": 0.05, "O": 0.93, "Hf": 0.0, "Ti": 0.0, "Li": 0.02}, "lowest_empty_state_shares": {"Si": 0.02, "O": 0.22, "Hf": 0.01, "Ti": 0.75, "Li": 0.0}, "threshold_shift_V": -0.943, "largest_force_left_eV_per_angstrom": 0.103, "dopants": {"Li": {"effective_coordination_number": 3.14, "oxygen_bond_angstrom": 1.985, "share_of_its_oxygens_on_Si": 0.82, "share_of_its_oxygens_on_Hf": 0.36}, "Ti": {"effective_coordination_number": 4.1, "oxygen_bond_angstrom": 1.852, "share_of_its_oxygens_on_Si": 0.39, "share_of_its_oxygens_on_Hf": 0.67}}, "Si_O_Si_bridges": 36, "oxygens_on_one_Si": 24, "O_O_bonds": 0}, "structure_from_the_learned_potentials": {"cell_angstrom": [10.5, 10.5, 28.0], "elements": "Si O O O O Si O Si O O O O O O O O Si O O O O Si Si O Si Si Si Si O O O O O O O O O Si O O O Si Si O O O Si O Si Si Si Si O O Si O O O O O O O Si Si O O Si Si O Si O O O O O O O Hf O O O O O O Hf Hf Hf Hf Hf Hf Hf O O Hf Hf Hf Hf Hf Hf Hf Hf Hf Hf O O O O O Hf O O O Hf O O Hf O O O O O O O O O O O O O Hf O O Hf O O O O O Hf O O O O O Ti Ti Li O Li Ti O O O Li O Li O O O O Ti O", "tags": "000001100110010111111111100010001000000110111110011101001001010011111110221112121112121112222121111112212212211121221112221222122211222211122112111111111111111111", "positions_angstrom": [[9.438, 1.567, 7.34], [3.667, 6.087, 7.5], [10.252, 8.343, 5.72], [7.912, 2.169, 7.493], [0.241, 3.894, 8.621], [2.393, 0.646, 10.885], [6.401, 2.866, 16.704], [0.986, 3.529, 7.248], [6.335, 0.138, 7.255], [10.28, 4.859, 11.155], [4.627, 3.356, 11.17], [3.45, 8.221, 9.023], [4.907, 9.695, 5.363], [1.3, 1.866, 10.824], [9.073, 8.654, 8.219], [4.214, 7.454, 15.467], [0.99, 5.004, 15.492], [3.698, 1.17, 10.098], [1.571, 6.057, 9.608], [2.77, 1.0, 14.972], [2.616, 0.053, 12.384], [6.063, 7.214, 10.713], [8.316, 2.49, 12.245], [2.758, 7.069, 12.576], [0.216, 5.303, 9.585], [6.342, 1.71, 7.61], [2.511, 9.424, 8.433], [1.383, 8.343, 5.923], [6.418, 0.166, 15.957], [2.467, 2.821, 7.37], [5.47, 8.047, 7.303], [5.261, 2.635, 6.794], [7.222, 3.48, 11.599], [9.355, 0.16, 6.56], [1.267, 4.969, 6.574], [10.402, 2.577, 6.484], [9.43, 6.233, 8.96], [3.481, 10.419, 5.775], [10.253, 1.352, 8.734], [1.866, 10.053, 9.765], [5.147, 6.472, 9.585], [2.72, 5.62, 6.253], [5.524, 2.27, 17.919], [8.997, 2.119, 10.789], [6.04, 2.029, 9.215], [5.403, 8.572, 11.318], [9.754, 1.435, 17.051], [7.583, 8.795, 5.974], [6.082, 9.27, 6.439], [5.037, 1.924, 10.545], [3.02, 10.219, 13.996], [8.915, 7.637, 9.444], [2.229, 6.995, 5.489], [10.262, 0.017, 11.279], [9.071, 9.065, 6.631], [2.196, 9.582, 5.204], [8.884, 1.942, 15.83], [1.453, 8.596, 7.529], [3.56, 4.339, 5.587], [7.375, 7.555, 9.872], [3.37, 10.364, 7.415], [9.784, 8.093, 10.718], [4.518, 7.212, 8.312], [3.714, 2.834, 6.274], [4.628, 9.799, 13.934], [7.767, 1.321, 13.211], [9.349, 9.279, 11.736], [9.9, 4.838, 12.734], [8.919, 3.472, 19.17], [10.342, 1.34, 10.352], [9.389, 3.334, 13.092], [3.457, 1.497, 5.344], [0.363, 9.878, 20.769], [3.868, 2.104, 20.977], [2.133, 3.868, 19.056], [2.027, 0.716, 18.465], [5.942, 0.851, 18.619], [7.366, 0.632, 22.358], [4.009, 1.814, 17.526], [7.362, 9.877, 20.771], [2.851, 6.512, 18.127], [4.484, 4.659, 16.84], [9.104, 5.96, 18.953], [5.614, 7.038, 22.789], [6.032, 4.968, 15.727], [3.866, 0.63, 22.356], [7.124, 1.751, 15.091], [5.806, 8.769, 15.498], [2.556, 7.882, 16.826], [2.114, 8.469, 21.253], [9.115, 3.222, 21.273], [9.113, 4.596, 22.742], [2.116, 1.782, 22.793], [5.665, 4.388, 12.49], [5.615, 8.468, 21.253], [0.5, 9.808, 18.569], [0.138, 4.362, 18.639], [7.302, 9.764, 18.617], [2.13, 1.873, 16.644], [3.971, 5.049, 18.698], [3.919, 10.315, 18.7], [7.364, 5.888, 22.368], [3.864, 5.889, 22.367], [7.369, 8.415, 17.085], [9.114, 7.037, 22.788], [5.613, 9.843, 22.72], [9.702, 8.726, 13.207], [2.112, 4.596, 22.742], [5.616, 3.22, 21.274], [4.459, 5.125, 13.99], [7.034, 8.967, 13.855], [6.683, 6.787, 14.936], [0.364, 5.888, 22.366], [0.504, 5.054, 13.924], [3.862, 4.628, 20.788], [0.365, 0.632, 22.356], [9.11, 8.658, 19.049], [5.594, 3.388, 19.1], [9.35, 7.402, 15.362], [0.363, 4.63, 20.787], [5.614, 4.596, 22.742], [7.365, 4.63, 20.787], [2.24, 8.833, 19.057], [0.365, 2.106, 20.978], [9.117, 9.841, 22.721], [2.113, 7.038, 22.787], [0.421, 0.377, 16.535], [3.865, 7.352, 20.972], [0.364, 7.351, 20.97], [9.115, 8.467, 21.254], [9.03, 0.576, 18.22], [0.256, 2.604, 17.561], [2.116, 3.22, 21.273], [9.116, 1.78, 22.795], [7.364, 7.351, 20.97], [7.366, 2.106, 20.979], [5.869, 5.889, 19.013], [5.668, 0.968, 11.678], [9.056, 7.192, 17.348], [5.617, 1.781, 22.796], [2.116, 9.843, 22.722], [5.562, 8.916, 19.182], [0.479, 8.273, 17.196], [3.86, 9.877, 20.768], [8.266, 7.404, 13.997], [7.421, 4.998, 18.854], [0.182, 9.22, 15.213], [6.198, 6.164, 11.905], [7.694, 3.12, 9.749], [6.204, 9.846, 12.35], [7.594, 5.416, 16.999], [1.958, 6.336, 15.446], [8.747, 5.956, 13.0], [2.676, 6.97, 10.628], [0.012, 5.334, 16.787], [1.202, 8.161, 13.028], [3.984, 9.362, 16.98], [7.806, 9.677, 11.491], [2.069, 9.008, 14.574], [6.487, 3.603, 14.249], [3.31, 6.536, 14.112], [1.816, 3.656, 15.779]]}, "structure_after_r2SCAN": {"cell_angstrom": [10.5, 10.5, 28.0], "elements": "Si O O O O Si O Si O O O O O O O O Si O O O O Si Si O Si Si Si Si O O O O O O O O O Si O O O Si Si O O O Si O Si Si Si Si O O Si O O O O O O O Si Si O O Si Si O Si O O O O O O O Hf O O O O O O Hf Hf Hf Hf Hf Hf Hf O O Hf Hf Hf Hf Hf Hf Hf Hf Hf Hf O O O O O Hf O O O Hf O O Hf O O O O O O O O O O O O O Hf O O Hf O O O O O Hf O O O O O Ti Ti Li O Li Ti O O O Li O Li O O O O Ti O", "tags": "000001100110010111111111100010001000000110111110011101001001010011111110221112121112121112222121111112212212211121221112221222122211222211122112111111111111111111", "positions_angstrom": [[9.438, 1.567, 7.34], [3.667, 6.087, 7.5], [10.252, 8.343, 5.72], [7.912, 2.169, 7.493], [0.241, 3.894, 8.621], [2.476, 0.774, 10.765], [6.474, 3.104, 16.437], [0.986, 3.529, 7.248], [6.335, 0.138, 7.255], [10.368, 4.948, 11.089], [4.546, 3.456, 10.988], [3.45, 8.221, 9.023], [4.907, 9.695, 5.363], [1.419, 2.02, 10.681], [9.073, 8.654, 8.219], [4.314, 7.781, 15.221], [1.091, 5.443, 15.276], [3.776, 1.2, 9.916], [1.606, 6.089, 9.47], [2.966, 1.478, 14.773], [2.775, 0.322, 12.292], [6.1, 7.322, 10.724], [8.323, 2.729, 12.137], [2.855, 7.384, 12.413], [0.254, 5.336, 9.521], [6.342, 1.71, 7.61], [2.511, 9.424, 8.433], [1.383, 8.343, 5.923], [6.74, 0.342, 16.141], [2.467, 2.821, 7.37], [5.47, 8.047, 7.303], [5.261, 2.635, 6.794], [7.196, 3.618, 11.398], [9.355, 0.16, 6.56], [1.267, 4.969, 6.574], [10.402, 2.577, 6.484], [9.43, 6.233, 8.96], [3.481, 10.419, 5.775], [10.253, 1.352, 8.734], [1.907, 10.097, 9.761], [5.216, 6.549, 9.584], [2.72, 5.62, 6.253], [5.63, 2.672, 17.731], [9.12, 2.354, 10.75], [6.103, 2.095, 9.183], [5.511, 8.72, 11.319], [9.866, 1.889, 16.736], [7.583, 8.795, 5.974], [6.082, 9.27, 6.439], [5.041, 2.025, 10.441], [3.218, 10.634, 13.897], [8.979, 7.662, 9.461], [2.229, 6.995, 5.489], [10.374, 0.215, 11.271], [9.071, 9.065, 6.631], [2.196, 9.582, 5.204], [8.92, 2.288, 15.528], [1.453, 8.596, 7.529], [3.56, 4.339, 5.587], [7.466, 7.597, 9.961], [3.37, 10.364, 7.415], [9.901, 8.241, 10.652], [4.518, 7.212, 8.312], [3.714, 2.834, 6.274], [4.84, 10.238, 13.903], [7.822, 1.498, 13.055], [9.467, 9.454, 11.647], [9.892, 5.09, 12.618], [9.07, 3.906, 18.897], [10.424, 1.517, 10.324], [9.281, 3.647, 13.042], [3.457, 1.497, 5.344], [0.5, 10.359, 20.464], [4.004, 2.585, 20.672], [2.268, 4.263, 18.746], [2.127, 1.182, 18.203], [6.028, 1.305, 18.506], [7.502, 1.113, 22.053], [4.126, 2.215, 17.319], [7.498, 10.359, 20.466], [2.914, 6.911, 17.77], [4.602, 4.99, 16.585], [9.211, 6.405, 18.684], [5.75, 7.52, 22.484], [6.152, 5.149, 15.47], [4.002, 1.111, 22.051], [7.152, 1.881, 14.935], [5.949, 8.994, 15.433], [2.656, 8.355, 16.516], [2.251, 8.95, 20.948], [9.251, 3.703, 20.968], [9.249, 5.077, 22.437], [2.252, 2.263, 22.488], [5.603, 4.452, 12.314], [5.751, 8.95, 20.948], [0.616, 10.303, 18.287], [0.256, 4.786, 18.376], [7.404, 10.208, 18.229], [2.257, 2.365, 16.423], [4.072, 5.512, 18.4], [4.047, 10.748, 18.417], [7.5, 6.37, 22.063], [4.0, 6.37, 22.062], [7.516, 8.603, 16.898], [9.25, 7.519, 22.483], [5.749, 10.324, 22.415], [9.825, 8.976, 13.136], [2.249, 5.077, 22.437], [5.752, 3.702, 20.969], [4.476, 5.275, 13.816], [7.169, 9.286, 13.815], [6.746, 7.032, 14.768], [0.5, 6.369, 22.061], [0.505, 5.354, 13.765], [3.999, 5.11, 20.483], [0.502, 1.113, 22.051], [9.269, 9.145, 18.753], [5.743, 3.876, 18.809], [9.432, 7.55, 15.161], [0.5, 5.111, 20.482], [5.75, 5.078, 22.437], [7.501, 5.112, 20.482], [2.364, 9.287, 18.727], [0.501, 2.588, 20.673], [9.254, 10.322, 22.416], [2.25, 7.519, 22.482], [0.561, 0.869, 16.218], [4.001, 7.833, 20.666], [0.5, 7.833, 20.665], [9.251, 8.949, 20.948], [9.189, 1.029, 17.928], [0.341, 3.086, 17.21], [2.253, 3.702, 20.968], [9.252, 2.262, 22.49], [7.5, 7.833, 20.665], [7.503, 2.588, 20.674], [5.952, 6.387, 18.673], [5.686, 1.145, 11.618], [9.318, 7.654, 17.157], [5.754, 2.262, 22.49], [2.252, 10.324, 22.416], [5.697, 9.354, 18.859], [0.588, 8.783, 16.871], [3.996, 10.358, 20.463], [8.337, 7.652, 13.851], [7.494, 5.474, 18.557], [0.328, 9.786, 14.963], [6.16, 6.27, 11.915], [7.761, 3.215, 9.596], [6.331, 10.06, 12.261], [7.686, 5.493, 16.733], [2.009, 6.797, 15.121], [8.781, 6.266, 12.744], [2.584, 7.097, 10.536], [0.171, 5.807, 16.59], [1.377, 8.472, 13.017], [4.156, 9.743, 16.706], [7.921, 9.841, 11.384], [2.234, 9.466, 14.501], [6.477, 3.696, 14.015], [3.474, 6.78, 13.905], [1.991, 4.147, 15.556]]}, "run_times": ["melt and quench of 2 cells with the learned potential PET-MAD, 64 runs (162 atoms): 2,114 to 5,623 s each on 4 vCPUs (AMD EPYC, Intel Xeon).", "r²SCAN relaxation, 128 runs (162 atoms): 72 to 1,006 s each on 16 vCPUs (AMD EPYC, Intel Xeon).", "HSE06 single point, 4 runs (162 atoms): 407 to 1,090 s each on 16 vCPUs (AMD EPYC, Intel Xeon)."]}